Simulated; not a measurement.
{"material": "HfO2 with Be on 3.12% of the cation sites and compensating vacancies on 1.56% of the O sites, as a (111) film at 0% biaxial strain", "wanted": "its permittivity, stiffness and piezoelectric constants", "series": ["HfO2 with 1 X on cation sites and 1 anion vacancy, in a cell of 32 formula units, as a (111) film at 0% strain: the element X changes", "Fluorite oxides with 1 Be on cation sites and 1 anion vacancy, in a cell of 32 formula units, as a (111) film at 0% strain: the host changes", "HfO2 with 1 Be on cation sites and 1 anion vacancy, in a cell of 32 formula units, as a (111) film: the strain changes"], "method": "Plane-wave PAW DFT in our DFT code, at 0 K, in a neutral periodic cell of 32 formula units, Hf31BeO63, with a smooth cutoff centred at 570 eV (510 in HSE06). Structures were searched with the learned potential PET-MAD, and relaxed on the forces of r²SCAN+rVV10. The cations are in one fixed quasi-random arrangement. Vacancies and guest anions are on the lowest sites that a search of each stress-free phase found. The search for the tetragonal phase leans against forms in which Hf and Zr lose their eighth bond, so such a form can lie lower. The film is a bulk cell with no surfaces, whose plane is held at this strain from the same composition's stress-free polar phase (positive is tensile). It can stretch and shear out of that plane. The other phases are clamped to that plane, each in the lowest of the orientations that fit it best. One that wasn't found may last in an orientation that fits less well. Values in r²SCAN, PBEsol and LDA are each relaxed again in that functional, on its own lattice. Gaps are between the last filled and the first empty level on four k-points that include Γ, after a search for lower electronic states, and HSE06's are on the r²SCAN+rVV10 structures. Optical permittivities and Born charges are by perturbation theory, on k-points that our DFT code refines. The ions' harmonic response, the stiffness and the Berry phases are by finite differences on the k-point (¼, ¼, ¼).", "definitions": "Permittivities are relative and at fixed strain, stiffnesses are at fixed field, and piezoelectric constants are the proper ones. All are those of one domain, with no part from moving walls, hopping defects or a change of phase. Axes 1, 2 and 3 are x, y and z, which lie along or near each cell's a, b and c. In the polar phase a is the long axis, and c points along the polarisation as counted from the fluorite structure. The tetragonal phase has a cell like the fluorite's, and its fourfold axis is that of its largest shift, which is usually a. d33f is along the normal of the film, with the plane across it clamped. A mean is a third of the trace. Stiffnesses are the slopes of the stress in the strained state, and C13 is that of σ3. The effective polar frequency is that at which one vibration with all the Born charges' strength would give the ions' part of the permittivity. The shifts are means along axis 3, for a field or a strain along it, and linearity is tested only there. Coordinations are Hoppe's effective ones.", "known_errors": ["Mean errors of r²SCAN+rVV10 against measurements at room temperature, with marks that were set beforehand: monoclinic and polar fluorites' static permittivity, 17% on 4 values (mark 25%); bulk yttria-stabilised zirconia's static permittivity, 21% on 4 values (mark 20%) and 44% on 1 change with doping, which misses; doped tetragonal and cubic films' static permittivity, 41% on 6 values (mark 25%), which misses; yttria-stabilised zirconia's optical permittivity, 9% on 1 value (mark 10%).", "For HfO2 and its alloys alone, the sizes were off by these amounts: static permittivity −31 to +145% (8 values).", "For ZrO2 and its alloys alone, the sizes were off by these amounts: static permittivity −11 to +27% (6 values); optical permittivity +9% (1 value).", "Laboratories differ by up to about half on these permittivities. Stiffnesses, piezoelectric constants, strained films and uncompensated vacancies weren't checked against measurements.", "Against denser k-meshes, in one or two doped cells, the semilocal permittivities, stiffnesses and e33 moved by 0.2% at most, and the shears' e by under 2%, but the one k-point splits tetragonal HfO2's two equal principal values by up to 6%.", "In 16 polar cells VASP, along our DFT code's patterns of shifts, differed on average by 2.9% in the ions' part of ε33, 3.7% in e33 and 0.6% in C33.", "In 3 doped hafnias, the standard deviation between two or three quasi-random arrangements was 0 to 2% in the monoclinic phase's mean static permittivity, 1 to 5% in the polar one's, 18 to 39% in the tetragonal one's and 7 to 43% in e33.", "In 5 doped zirconias, the standard deviation between two or three quasi-random arrangements was 0 to 1% in the monoclinic phase's mean static permittivity, 1 to 10% in the polar one's, 2 to 7% in the tetragonal one's and 3 to 32% in e33."], "doubts": ["Some of these results are doubtful; see the notes after them."], "phases": {"polar orthorhombic (Pca2₁)": {"mean_static_permittivity": {"r²SCAN+rVV10": 20.8, "r²SCAN": 21.6, "PBEsol": 22.2, "LDA": 21.1}, "static_permittivity_normal_to_the_film": {"r²SCAN+rVV10": 21.5, "r²SCAN": 22.3, "PBEsol": 23.1, "LDA": 21.8}, "static_permittivity_11_22_33": {"r²SCAN+rVV10": [18.4, 22.4, 21.6], "r²SCAN": [18.9, 23.4, 22.4], "PBEsol": [19.6, 24.3, 22.8], "LDA": [18.7, 23.0, 21.4]}, "mean_optical_permittivity": {"r²SCAN+rVV10": 4.66, "r²SCAN": 4.63, "PBEsol": 5.05, "LDA": 5.08}, "e33_C_per_m2": {"r²SCAN+rVV10": -1.7, "r²SCAN": -1.62, "PBEsol": -1.68, "LDA": -1.8}, "e31_C_per_m2": {"r²SCAN+rVV10": -1.55, "r²SCAN": -1.83, "PBEsol": -1.53, "LDA": -1.23}, "e32_C_per_m2": {"r²SCAN+rVV10": -1.48, "r²SCAN": -1.52, "PBEsol": -1.48, "LDA": -1.45}, "e15_C_per_m2": {"r²SCAN+rVV10": -0.19, "r²SCAN": -0.25, "PBEsol": -0.17, "LDA": -0.09}, "e24_C_per_m2": {"r²SCAN+rVV10": 0.55, "r²SCAN": 0.53, "PBEsol": 0.59, "LDA": 0.64}, "d33f_pm_per_V": {"r²SCAN+rVV10": -1.65, "r²SCAN": -1.83, "PBEsol": -1.56, "LDA": -1.28}, "C11_C22_C33_GPa": {"r²SCAN+rVV10": [378, 390, 375], "r²SCAN": [354, 388, 377], "PBEsol": [360, 370, 358], "LDA": [398, 389, 369]}, "C23_C13_C12_GPa": {"r²SCAN+rVV10": [124, 113, 148], "r²SCAN": [122, 103, 137], "PBEsol": [119, 112, 143], "LDA": [128, 130, 162]}, "C44_C55_C66_GPa": {"r²SCAN+rVV10": [94, 91, 129], "r²SCAN": [92, 83, 124], "PBEsol": [86, 83, 121], "LDA": [91, 93, 131]}, "gap_eV": {"r²SCAN+rVV10": 4.21, "r²SCAN": 4.31, "PBEsol": 3.79, "LDA": 3.71, "HSE06": 5.4}, "lattice_constants_A": {"r²SCAN+rVV10": [5.238, 5.03, 5.025], "r²SCAN": [5.254, 5.042, 5.041], "PBEsol": [5.236, 5.03, 5.023], "LDA": [5.189, 4.989, 4.978]}, "what_explains_them_in_r²SCAN+rVV10": {"angles_deg": [90.1, 90.0, 90.0], "volume_per_cation_site_A3": 33.09, "density_g_per_cm3": 10.271, "by_element": {"Be": {"coordination": 3.0, "bond_A": 1.565, "bader_charge_e": 1.76, "mean_born_charge_e": 1.98, "shift_against_O_pm_per_MV_per_cm": 0.13, "shift_against_O_pm_per_percent_of_strain": -0.03}, "Hf": {"coordination": 6.7, "bond_A": 2.125, "bader_charge_e": 2.73, "mean_born_charge_e": 5.19, "shift_against_O_pm_per_MV_per_cm": 0.7, "shift_against_O_pm_per_percent_of_strain": -1.2}, "O": {"coordination": 3.3, "bond_A": 2.1, "bader_charge_e": -1.37, "mean_born_charge_e": -2.58}}, "mean_stress_in_the_plane_GPa": -0.3, "anions'_mean_polar_shift_A": 0.268, "vacancies'_and_guest_anions'_sites": [{"what": "anion vacancy", "bonded_sites": ["Be", "Hf", "Hf", "Hf"], "nearest_dopant_A": 2.1}], "effective_polar_frequency_per_cm": 310, "ions'_part_of_the_permittivity_33": {"linear": 17.0, "between fields of ±1 MV/cm": 17.0}, "with_the_ions_clamped": {"e33_C_per_m2": 0.59, "C33_GPa": 450}, "ions'_part_of_e33_C_per_m2": {"linear": -2.29, "between strains of ±0.5%": -2.29}}}, "tetragonal (P4₂/nmc)": {"orientation": "It has its fourfold axis at about 55° to the film's normal.", "mean_static_permittivity": {"r²SCAN+rVV10": 40.8, "r²SCAN": 31.0, "PBEsol": 48.6, "LDA": 43.2}, "static_permittivity_normal_to_the_film": {"r²SCAN+rVV10": 41.2, "r²SCAN": 28.3, "PBEsol": 60.0, "LDA": 46.3}, "static_permittivity's_principal_values": {"r²SCAN+rVV10": [19.3, 49.8, 53.3], "r²SCAN": [20.1, 33.5, 39.5], "PBEsol": [20.8, 48.9, 76.0], "LDA": [20.0, 48.6, 61.0]}, "mean_optical_permittivity": {"r²SCAN+rVV10": 4.66, "r²SCAN": 4.63, "PBEsol": 5.05, "LDA": 5.09}, "gap_eV": {"r²SCAN+rVV10": 4.95, "r²SCAN": 4.81, "PBEsol": 4.41, "LDA": 4.36, "HSE06": 6.15}, "lattice_constants_A": {"r²SCAN+rVV10": [5.173, 5.055, 5.068], "r²SCAN": [5.183, 5.058, 5.076], "PBEsol": [5.168, 5.055, 5.067], "LDA": [5.107, 5.003, 5.021]}, "share_of_Hf_and_Zr_with_eight_bonds_of_those_that_vacancies_allow": {"r²SCAN+rVV10": 0.59, "r²SCAN": 0.41, "PBEsol": 0.48, "LDA": 0.63}, "what_explains_them_in_r²SCAN+rVV10": {"angles_deg": [89.3, 90.3, 90.4], "volume_per_cation_site_A3": 33.13, "density_g_per_cm3": 10.26, "by_element": {"Be": {"coordination": 3.8, "bond_A": 1.66, "bader_charge_e": 1.77, "mean_born_charge_e": 2.02, "shift_against_O_pm_per_MV_per_cm": -0.53}, "Hf": {"coordination": 6.5, "bond_A": 2.128, "bader_charge_e": 2.73, "mean_born_charge_e": 5.19, "shift_against_O_pm_per_MV_per_cm": 2.7}, "O": {"coordination": 3.2, "bond_A": 2.104, "bader_charge_e": -1.37, "mean_born_charge_e": -2.59}}, "mean_stress_in_the_plane_GPa": 1.2, "anions'_mean_tetragonal_shift_along_a_b_c_A": [0.29, 0.04, 0.03], "vacancies'_and_guest_anions'_sites": [{"what": "anion vacancy", "bonded_sites": ["Be", "Hf", "Hf", "Hf"], "nearest_dopant_A": 2.1}], "effective_polar_frequency_per_cm": 206, "ions'_part_of_the_permittivity_33": {"linear": 45.1, "between fields of ±1 MV/cm": 63.3}}}, "monoclinic (P2₁/c)": {"orientation": "It has its long axis (when stress-free) at about 55° to the film's normal, its twofold axis at about 55° to the film's normal and the normal within its acute angle.", "mean_static_permittivity": {"r²SCAN+rVV10": 23.8, "r²SCAN": 24.3, "PBEsol": 24.0, "LDA": 22.7}, "static_permittivity_normal_to_the_film": {"r²SCAN+rVV10": 20.2, "r²SCAN": 20.3, "PBEsol": 20.5, "LDA": 20.2}, "static_permittivity's_principal_values": {"r²SCAN+rVV10": [15.2, 22.1, 34.3], "r²SCAN": [15.3, 22.7, 34.8], "PBEsol": [15.8, 22.7, 33.4], "LDA": [15.6, 21.6, 31.0]}, "mean_optical_permittivity": {"r²SCAN+rVV10": 4.48, "r²SCAN": 4.45, "PBEsol": 4.85, "LDA": 4.88}, "gap_eV": {"r²SCAN+rVV10": 4.52, "r²SCAN": 4.6, "PBEsol": 4.13, "LDA": 4.05, "HSE06": 5.72}, "lattice_constants_A": {"r²SCAN+rVV10": [5.051, 5.373, 5.148], "r²SCAN": [5.064, 5.398, 5.163], "PBEsol": [5.054, 5.378, 5.149], "LDA": [5.012, 5.318, 5.107]}, "what_explains_them_in_r²SCAN+rVV10": {"angles_deg": [85.1, 90.8, 88.2], "volume_per_cation_site_A3": 34.78, "density_g_per_cm3": 9.773, "by_element": {"Be": {"coordination": 3.0, "bond_A": 1.564, "bader_charge_e": 1.76, "mean_born_charge_e": 1.99, "shift_against_O_pm_per_MV_per_cm": 0.62}, "Hf": {"coordination": 6.2, "bond_A": 2.109, "bader_charge_e": 2.73, "mean_born_charge_e": 5.16, "shift_against_O_pm_per_MV_per_cm": 1.25}, "O": {"coordination": 3.1, "bond_A": 2.086, "bader_charge_e": -1.37, "mean_born_charge_e": -2.57}}, "mean_stress_in_the_plane_GPa": 2.3, "vacancies'_and_guest_anions'_sites": [{"what": "anion vacancy", "bonded_sites": ["Be", "Hf", "Hf"], "nearest_dopant_A": 2.0}], "effective_polar_frequency_per_cm": 279, "ions'_part_of_the_permittivity_33": {"linear": 27.8, "between fields of ±1 MV/cm": 27.9}}}}, "r²SCAN+rVV10_structure_of_the_polar_phase": {"cell_A": [[10.476, -0.005, -0.017], [0.013, 10.059, -0.017], [0.013, -0.005, 10.049]], "fractional_positions": {"Be": "0.9531 0.0873 0.9893", "Hf": "0.9833 0.9905 0.5031; 0.0016 0.7430 0.7433; 0.0167 0.7606 0.2450; 0.9833 0.4848 0.0035; 0.9829 0.4887 0.4974; 0.0158 0.2570 0.7511; 0.0164 0.2524 0.2485; 0.7721 0.9867 0.7581; 0.7731 0.9840 0.2437; 0.7383 0.7575 0.0016; 0.7358 0.7582 0.5002; 0.7659 0.4859 0.7517; 0.7671 0.4897 0.2491; 0.7305 0.2563 0.0015; 0.7357 0.2539 0.4986; 0.4826 0.9885 0.0015; 0.4904 0.9883 0.4961; 0.5182 0.7552 0.7487; 0.5187 0.7548 0.2508; 0.4851 0.4872 0.0044; 0.4854 0.4892 0.5002; 0.5184 0.2584 0.7492; 0.5174 0.2537 0.2518; 0.2763 0.0023 0.7392; 0.2660 0.9858 0.2494; 0.2395 0.7473 0.0086; 0.2342 0.7581 0.5039; 0.2646 0.4936 0.7538; 0.2655 0.4876 0.2549; 0.2335 0.2539 0.0020; 0.2329 0.2598 0.5000", "O": "0.8694 0.8393 0.8683; 0.8825 0.8556 0.6225; 0.8700 0.8557 0.3785; 0.8702 0.8345 0.1338; 0.9357 0.5745 0.8176; 0.8199 0.5910 0.5743; 0.9348 0.5875 0.3169; 0.8138 0.5795 0.0628; 0.8662 0.3472 0.8761; 0.8846 0.3531 0.6242; 0.8669 0.3541 0.3750; 0.8821 0.3504 0.1268; 0.9385 0.0881 0.8322; 0.8204 0.0909 0.5790; 0.9340 0.0884 0.3247; 0.8221 0.0887 0.0657; 0.6141 0.8896 0.8753; 0.6372 0.8942 0.6261; 0.6207 0.8908 0.3739; 0.6313 0.8960 0.1236; 0.6819 0.6546 0.8163; 0.5669 0.6588 0.5702; 0.6852 0.6566 0.3221; 0.5686 0.6561 0.0723; 0.6158 0.3931 0.8754; 0.6348 0.3924 0.6242; 0.6173 0.3915 0.3756; 0.6320 0.3915 0.1264; 0.6846 0.1574 0.8202; 0.5666 0.1600 0.5673; 0.6860 0.1556 0.3185; 0.5662 0.1579 0.0692; 0.3477 0.8659 0.8773; 0.3876 0.8566 0.6243; 0.3683 0.8507 0.3759; 0.3888 0.8500 0.1247; 0.4262 0.5962 0.8289; 0.3174 0.5910 0.5749; 0.4351 0.5858 0.3215; 0.3186 0.5840 0.0768; 0.3659 0.3560 0.8764; 0.3821 0.3569 0.6283; 0.3676 0.3522 0.3779; 0.3839 0.3513 0.1275; 0.4386 0.0910 0.8190; 0.3211 0.0897 0.5629; 0.4367 0.0835 0.3167; 0.3166 0.0873 0.0719; 0.1303 0.8916 0.6513; 0.1195 0.8945 0.3834; 0.1446 0.8790 0.1265; 0.1746 0.6729 0.8244; 0.0652 0.6593 0.5661; 0.1854 0.6564 0.3255; 0.0677 0.6516 0.0712; 0.1179 0.3934 0.8751; 0.1334 0.3960 0.6257; 0.1166 0.3897 0.3759; 0.1346 0.3905 0.1269; 0.1850 0.1571 0.8201; 0.0706 0.1575 0.5731; 0.1850 0.1574 0.3181; 0.0612 0.1605 0.0633"}}, "notes_on_the_results": {"doubts": ["In every method the tetragonal cell has distorted with the cell's own period, and only 41 to 63% of the Hf and Zr that could have eight bonds keep them. That can halve its permittivity.", "The tetragonal phase's ions don't respond linearly to fields of ±1 MV/cm in r²SCAN+rVV10, so its linear values may hold only for much smaller ones.", "The tetragonal phase's atoms moved further after its cell was relaxed, which leaves a stress of 0.6 GPa in r²SCAN and 0.3 GPa in PBEsol.", "In every method the monoclinic cell lies 28 to 31% of the way from the pure phase to the tetragonal phase, so its permittivity can be far from an undistorted one's."]}, "run_times": ["one phase's search with PET-MAD, and its r²SCAN+rVV10 relaxations in our DFT code, 6 runs (95 atoms): 667 to 2,602 s each on 4 vCPUs (AMD EPYC).", "one phase's r²SCAN+rVV10 relaxations in our DFT code as a clamped film, with starts and steps from PET-MAD, 3 runs (95 atoms): 336 to 874 s each on 8 vCPUs (AMD EPYC, Intel Xeon).", "r²SCAN+rVV10 relaxations and responses to fields and strains, for 3 phases, in our DFT code (95 atoms): 9,329 s on 16 vCPUs (Intel Xeon).", "the phases relaxed again in r²SCAN, in our DFT code, with steps from PET-MAD (95 atoms): 378 s on 8 vCPUs (Intel Xeon).", "r²SCAN relaxations and responses to fields and strains, for 3 phases, in our DFT code (95 atoms): 3,659 s on 16 vCPUs (Intel Xeon).", "the phases relaxed again in PBEsol, in our DFT code, with steps from PET-MAD (95 atoms): 193 s on 8 vCPUs (AMD EPYC).", "PBEsol relaxations and responses to fields and strains, for 3 phases, in our DFT code (95 atoms): 2,552 s on 16 vCPUs (AMD EPYC).", "the phases relaxed again in LDA, in our DFT code, with steps from PET-MAD (95 atoms): 255 s on 8 vCPUs (Intel Xeon).", "LDA relaxations and responses to fields and strains, for 3 phases, in our DFT code (95 atoms): 1,407 s on 16 vCPUs (Intel Xeon).", "HSE06 single points in our DFT code, with a search for lower electronic states (95 atoms): 29 s on one H100."]}